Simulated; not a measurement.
{"formula": "KZnAs", "space_group": "P6_3/mmc", "property": "orbital make-up of the electronic states", "method": {"name": "r²SCAN+rVV10, with Löwdin's projections of the states", "program": "our DFT code", "known_error": "In our tests on 61 crystals, our DFT code and VASP agreed within 0.05 eV on a centre and 1 point on a share nine times in ten, but another choice of orbitals often changes a share by 10 to 60% of itself, and typically moves a centre by 0.1 eV, or by 0.3 for an early metal's d and 0.7 for a metal's p."}, "notes": ["Our DFT code projects the states on free atoms' orbitals, made orthogonal by Löwdin's method, and our own script averages over energy, so counts and shares are approximate.", "A shell's centre is the mean energy of the middle 80% of its filled states, over all its element's atoms, and its marks are the means around their 10% and 90% points. Its count includes its share of the bonds, so a formally empty shell has one too.", "In our tests against measurement (in arXiv:1505.05245 and arXiv:2007.11150), r²SCAN put the d states of Zn and Cd 1.6 to 3.2 eV too high.", "Energies are from the valence-band top, and states are counted down to −17 eV. A shell may have gaps between its marks, so its centre is a mean and needn't be a level. Weight in a distant band can pull a mark far out, and the centre too.", "The shares of the highest filled and the lowest empty state are means over any states that are degenerate with them. Those within 0.3 eV can differ, since a flatter band nearby can outweigh that state."], "caution": "Some of these results are doubtful; see the notes after them.", "structure": {"cell": {"a": 4.196, "c": 10.109}, "sites": [["K", "2a", 0, 0, 0], ["Zn", "2c", "1/3", "2/3", 0.25], ["As", "2d", "1/3", "2/3", 0.75]], "relaxed_in": "r²SCAN+rVV10", "starting_structure": "a measured one from the Crystallography Open Database"}, "values": {"filled_shells": {"K 3p": {"electrons_per_atom": 6.0, "centre_eV": -14.46, "lower_mark_eV": -14.6, "upper_mark_eV": -14.4}, "Zn 3d": {"electrons_per_atom": 10.0, "centre_eV": -7.15, "lower_mark_eV": -7.3, "upper_mark_eV": -6.9}, "As 4s": {"electrons_per_atom": 1.8, "centre_eV": -10.5, "lower_mark_eV": -11.1, "upper_mark_eV": -6.6}, "As 4p": {"electrons_per_atom": 4.7, "centre_eV": -2.08, "lower_mark_eV": -5.1, "upper_mark_eV": -0.9}}, "shares_within_0.3_eV_of_the_valence_band_top_percent": {"As 4p": 87, "Zn 3d": 5, "the rest": 8}, "shares_within_0.3_eV_of_the_conduction_band_bottom_percent": {"As 4s": 36, "As 4p": 8, "Zn 3d": 1, "the rest": 55}, "shares_of_the_highest_filled_state_percent": {"As 4p": 88, "Zn 3d": 5, "the rest": 7}, "shares_of_the_lowest_empty_state_percent": {"As 4s": 42, "Zn 3d": 1, "the rest": 57}}, "ground_state": {"method": "r²SCAN+rVV10", "program": "our DFT code", "energy_above_hull_meV_per_atom": 0, "magnetic_order": "none"}, "notes_on_the_results": {"notes": ["The highest energy at which K 3p holds most of the states is −14.34 eV, and the next band begins 2.85 eV above that.", "At the conduction-band bottom the band is so light that few k-points lie near it, so the shares within 0.3 eV of it may be off by 10 points.", "The rest of the states lies in shells that aren't named, such as most elements' outer s, or in no orbital, as between the atoms. At the conduction-band bottom it is so large that the named shells are a poor description. Most metals' empty p shells aren't projected on, so their neighbours' counts and shares take in part of that weight.", "The remaining notes are on the crystal's structure and ground state.", "At its size, the gap in r²SCAN+rVV10 is typically 20 to 40% too narrow, by our tests, and can be under half the real one."]}, "run_times": {"this_property": ["Our DFT code, r²SCAN+rVV10 single point with density of states (6 atoms, 192 k-points, 1,350-point k-mesh for the density of states): 6 s on 16 vCPUs (AMD EPYC)."]}}